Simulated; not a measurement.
{"title": "SiH₃Cl(g) → SiH₃* + Cl*, at the two atoms of one dimer (bare Ge and bare Ge) on otherwise H-covered Si(001)-2×1", "sort": "dissociative adsorption", "process": "epitaxy on Si from the vapour, or its doping, pretreatment or contamination", "equation": "SiH₃Cl(g) → SiH₃* + Cl*", "surface": "H-covered Si(001)-2×1: rows of dimers, eight to a cell. Each dangling bond bears H, except at the reacting site. The site is the two atoms of one dimer (Ge and Ge), which are bare. What it costs to uncover a site isn't counted. In the equation, * marks a group on the surface.", "molecules": ["chlorosilane"], "series": [{"series": "dissociative adsorption, as the reaction changes (crystal: Si; face: (001)-2×1; cover of the other sites: H; at the two atoms of one dimer (bare Ge and bare Ge))", "what_changes": "the reaction", "here": "SiH₃Cl(g) → SiH₃* + Cl*"}, {"series": "dissociative adsorption, as the site's atoms change (reaction: SiH₃Cl(g) → SiH₃* + Cl*; crystal: Si; face: (001)-2×1; cover of the other sites: H; site: the two atoms of one dimer)", "what_changes": "the site's atoms", "here": "at the two atoms of one dimer (bare Ge and bare Ge)"}, {"series": "dissociative adsorption, as the site changes (reaction: SiH₃Cl(g) → SiH₃* + Cl*; crystal: Si; face: (001)-2×1; cover of the other sites: H; site's atoms: Ge and Ge)", "what_changes": "the site", "here": "at the two atoms of one dimer (bare Ge and bare Ge)"}], "method": {"slab": "The slab has 7 atomic layers, and was built at the bulk's r²SCAN+rVV10 lattice constants. Its lowest two layers are held, as is the underside's ending of H. The top's reconstruction and cover were chosen, and weren't tested against others. For this record DFT relaxed all but the 64 held atoms of the slab's 158 (Ge₂Si₁₁₀H₄₆), in a periodic cell of 15.37 by 15.37 Å at 90° (2.36 nm²) that is 27.5 Å high.", "dft": "Plane-wave PAW DFT in our DFT code, with a cutoff of 510 eV (around which the plane waves fade out), the single k-point (0.25, 0.25), Gaussian smearing of 0.02 eV and a dipole correction. Each gas is one molecule in a box, at the same cutoff. Structures were converged on r²SCAN+rVV10's own forces, to 0.03 eV/Å unless a doubt says otherwise, by our optimiser, in which a learned potential only chooses the next point. Each energy is then a single point with a search for lower electronic states, magnetic ones included. The values in HSE06-D3(BJ), rev-vdW-DF2, RPBE and ωB97M-V are such single points on r²SCAN+rVV10's structures, and not those methods' own minima or saddles. RPBE has no dispersion term, so can put a state that dispersion binds, as it does a large adsorbed molecule, far too high.", "search": "Paths were searched with the potential PET-MAD (PET-MAD-S 1.6, learned from r²SCAN without spin), with D3(BJ) added. From 2 choices of reacting atoms it relaxed 105 poses with the bonds half made, tried to climb from 13 of them to saddles, and drove the bonds from 10 other starts, and found 8 paths, repeats included. 2 of the lowest paths were then tried in DFT. The record gives one that runs downhill from the gas if there is one, and otherwise the lowest, preferring those without side reactions. Each saddle has a negative curvature in DFT, and was followed down on both sides. A lower path, or another reaction altogether, may exist. Any barrier between the gas and the path's start wasn't searched for in DFT.", "zero_point_terms": "They are harmonic, from the vibrations of 11 atoms at and around the reacting bonds, with all the others held. Each is for r²SCAN+rVV10's own states, and needn't suit a method whose value is between others.", "warnings": "The optimiser's points go through the program's interface for dynamics, which can warn of a trajectory's energy whenever the search jumps to an unrelated structure. A real change of electronic state at a given structure shows against its single point, and is then listed as a doubt."}, "known_errors": ["This sort of step missed our check against measurements. Against 3 measured activation energies of hydrides' and HCl's sticking on Si(001) and Ge(001), with zero-point terms added and the lowest of our mechanisms for each, r²SCAN+rVV10 was off by 0.33 eV on average (98% of their mean size), and too low in each. On the same structures the error was 0.26 eV (77%) in HSE06-D3(BJ), 0.21 eV (62%) in rev-vdW-DF2, 0.19 eV (57%) in RPBE. An apparent activation energy of sticking is only a rough measure of the saddle's energy from the gas.", "In 94 random steps of this kind, a second search with two to four times the tries found a path more than 0.1 eV lower, or one with no barrier, in 6, where barriers averaged 1.0 eV. Six slower ones hadn't ended, and neither search can find a mechanism that wasn't among its routes.", "On our structures, mostly of non-metals, VASP's single points repeated 133 of r²SCAN+rVV10's barriers to 0.008 eV on average (1% of their mean size), and 159 reaction energies to 0.012 eV (1%). A finer k-mesh moved such values by under 0.01 eV on average (under 1%), and by 0.17 eV at most.", "Energies are electronic ones, extrapolated to no smearing, with no zero-point, thermal or entropy terms and no spin–orbit coupling. They hold for this slab and coverage, and the slab's size wasn't varied for this case."], "reacting_bonds": {"site_and_mechanism": "SiH₃ goes to a surface Ge atom and Cl to the other", "bonds_to_form": ["Si159–Ge12", "Cl160–Ge11"], "bonds_to_break": ["Si159–Cl160"]}, "outcome": "One saddle was found on the path.", "values": [{"quantity": "barrier", "definition": "The energy of the saddle less that of the path's start.", "eV": {"r²SCAN+rVV10": 0.37, "HSE06-D3(BJ)": 0.38, "rev-vdW-DF2": 0.44, "RPBE": 0.48, "ωB97M-V": 0.51}, "agreement": "The slab's 4 methods with dispersion span 0.14 eV, or 38% of r²SCAN+rVV10's value.", "zero_point_term_to_add_eV": {"r²SCAN+rVV10": -0.01}}, {"quantity": "saddle's energy from the gas", "definition": "The energy of the saddle less that of the reactants apart. It's negative where the saddle lies below the gas's level.", "eV": {"r²SCAN+rVV10": -0.05, "HSE06-D3(BJ)": -0.14, "rev-vdW-DF2": 0.04, "RPBE": 0.54, "ωB97M-V": -0.02}, "agreement": "The slab's 4 methods with dispersion disagree on the sign, and span 0.18 eV. RPBE, without dispersion, has the opposite sign to r²SCAN+rVV10.", "zero_point_term_to_add_eV": {"r²SCAN+rVV10": 0.01}}, {"quantity": "reverse barrier", "definition": "The energy of the saddle less that of the path's end.", "eV": {"r²SCAN+rVV10": 1.67, "HSE06-D3(BJ)": 1.72, "rev-vdW-DF2": 1.51, "RPBE": 1.52, "ωB97M-V": 1.78}, "agreement": "The slab's 4 methods with dispersion span 0.27 eV, or 16% of r²SCAN+rVV10's value.", "zero_point_term_to_add_eV": {"r²SCAN+rVV10": 0.0}}, {"quantity": "largest rise", "definition": "Each method's own largest rise from one state to a later one, between the reactants and the products, among the states that it calculated. In r²SCAN+rVV10 it's from the path's start to the saddle.", "eV": {"r²SCAN+rVV10": 0.37, "HSE06-D3(BJ)": 0.38, "rev-vdW-DF2": 0.44, "RPBE": 0.54, "ωB97M-V": 0.51}, "agreement": "The slab's 4 methods with dispersion span 0.14 eV, or 38% of r²SCAN+rVV10's value.", "zero_point_term_to_add_eV": {"r²SCAN+rVV10": -0.01}}, {"quantity": "adsorption energy", "definition": "The energy of the path's start less that of the reactants apart. It's negative where the gas binds, before it reacts. Only places near the reacting sites were searched.", "eV": {"r²SCAN+rVV10": -0.42, "HSE06-D3(BJ)": -0.52, "rev-vdW-DF2": -0.4, "RPBE": 0.05, "ωB97M-V": -0.53}, "agreement": "The slab's 4 methods with dispersion agree on the sign, and span 0.13 eV, or 31% of r²SCAN+rVV10's value. RPBE, without dispersion, has the opposite sign to r²SCAN+rVV10.", "zero_point_term_to_add_eV": {"r²SCAN+rVV10": 0.02}}, {"quantity": "reaction energy", "definition": "The energy of the path's end less that of the reactants apart. It's negative where the step releases energy. The product is the minimum in which this path ends, and may not be the lowest.", "eV": {"r²SCAN+rVV10": -1.72, "HSE06-D3(BJ)": -1.86, "rev-vdW-DF2": -1.47, "RPBE": -0.98, "ωB97M-V": -1.8}, "agreement": "The slab's 4 methods with dispersion agree on the sign, and span 0.39 eV, or 23% of r²SCAN+rVV10's value. RPBE, without dispersion, has the same sign as r²SCAN+rVV10.", "zero_point_term_to_add_eV": {"r²SCAN+rVV10": 0.01}}], "rate_constants": {"about": "log₁₀ of rates in s⁻¹ over one saddle at one site, by harmonic transition-state theory. Each takes its method's energies, and r²SCAN+rVV10's quantum vibrations of the atoms that the zero-point terms cover, with those under 50 cm⁻¹ raised to that. The spread is that of the methods with dispersion. It isn't the whole error, since tunnelling, other paths, anharmonic motion and the other atoms' entropy are left out. None is given where a barrier is too low for the theory, or from a molecule that the method binds by under 3kT. They haven't been checked against measurements, and aren't rates of growth or etching.", "tables": [{"of": "From the gas over the saddle. It's for a free site and an ideal gas at 1 Torr, and holds while adsorbed molecules mostly desorb again. None is given where they would mostly fill the site.", "rates": [{"celsius": 400, "log10_per_second": {"r²SCAN+rVV10": 1.8, "HSE06-D3(BJ)": 2.4, "rev-vdW-DF2": 1.1, "RPBE": -2.6, "ωB97M-V": 1.5}, "spread_in_decades": 1.3}, {"celsius": 600, "log10_per_second": {"r²SCAN+rVV10": 1.9, "HSE06-D3(BJ)": 2.4, "rev-vdW-DF2": 1.3, "RPBE": -1.5, "ωB97M-V": 1.7}, "spread_in_decades": 1.1}, {"celsius": 800, "log10_per_second": {"r²SCAN+rVV10": 2.0, "HSE06-D3(BJ)": 2.4, "rev-vdW-DF2": 1.5, "RPBE": -0.8, "ωB97M-V": 1.8}, "spread_in_decades": 0.9}, {"celsius": 1000, "log10_per_second": {"r²SCAN+rVV10": 2.1, "HSE06-D3(BJ)": 2.4, "rev-vdW-DF2": 1.7, "RPBE": -0.2, "ωB97M-V": 2.0}, "spread_in_decades": 0.7}]}, {"of": "From the path's start over the saddle. The molecule can desorb instead, so this doesn't rank gases by how readily they react.", "rates": [{"celsius": 400, "log10_per_second": {"r²SCAN+rVV10": 9.2, "HSE06-D3(BJ)": 9.0, "rev-vdW-DF2": 8.6, "RPBE": null, "ωB97M-V": 8.1}, "spread_in_decades": 1.1}, {"celsius": 600, "log10_per_second": {"r²SCAN+rVV10": 9.8, "HSE06-D3(BJ)": 9.7, "rev-vdW-DF2": 9.3, "RPBE": null, "ωB97M-V": 8.9}, "spread_in_decades": 0.9}, {"celsius": 800, "log10_per_second": {"r²SCAN+rVV10": 10.1, "HSE06-D3(BJ)": 10.1, "rev-vdW-DF2": 9.8, "RPBE": null, "ωB97M-V": 9.5}, "spread_in_decades": 0.6}, {"celsius": 1000, "log10_per_second": {"r²SCAN+rVV10": 10.4, "HSE06-D3(BJ)": 10.3, "rev-vdW-DF2": 10.1, "RPBE": null, "ωB97M-V": 9.8}, "spread_in_decades": 0.6}]}, {"of": "Backwards from the path's end over the saddle.", "rates": [{"celsius": 400, "log10_per_second": {"r²SCAN+rVV10": -0.5, "HSE06-D3(BJ)": -0.9, "rev-vdW-DF2": 0.7, "RPBE": 0.7, "ωB97M-V": -1.3}, "spread_in_decades": 2.0}, {"celsius": 600, "log10_per_second": {"r²SCAN+rVV10": 2.4, "HSE06-D3(BJ)": 2.1, "rev-vdW-DF2": 3.3, "RPBE": 3.3, "ωB97M-V": 1.8}, "spread_in_decades": 1.5}, {"celsius": 800, "log10_per_second": {"r²SCAN+rVV10": 4.2, "HSE06-D3(BJ)": 3.9, "rev-vdW-DF2": 4.9, "RPBE": 4.9, "ωB97M-V": 3.7}, "spread_in_decades": 1.2}, {"celsius": 1000, "log10_per_second": {"r²SCAN+rVV10": 5.4, "HSE06-D3(BJ)": 5.2, "rev-vdW-DF2": 6.0, "RPBE": 6.0, "ωB97M-V": 5.0}, "spread_in_decades": 1.0}]}]}, "states": {"about": "All of these are r²SCAN+rVV10's, unless a key names another method. An atom's number is its place in the cell, and a bonded neighbour is any atom within about 1.3 times the sum of the covalent radii, which at a saddle can be a mere contact. Energies count from the surface before the step, with any arriving gas far away. An imaginary wavenumber is from DFT's curvature along a direction that the optimiser's model gave, so its size is a lower limit. Stiff vibrations are the harmonic ones above 1300 cm⁻¹, of the atoms around the reacting bonds alone. Bader's charges are left out where their basins were doubtful, and on a slab with covalent bonds between like atoms, where their signs can mislead. Löwdin's are on another scale, and are too positive by the electrons that their orbitals miss, as their mean shows. A slab's gap and edges are those of the whole thin slab at its k-points, surface states and underside included, so they aren't the material's own. Those points omit Γ, so they can overstate even the slab's gap, and serve only to compare states. Where a molecule has no bound empty level, its LUMO is a state of its box. The dipole is the whole cell's, and is positive where its positive end is on top.", "in_order": [{"state": "the surface before the step", "is": "a minimum", "bonded_neighbours_Å": {"Ge11": "Si23 2.38, Si27 2.38, Ge12 2.48", "Ge12": "Si24 2.47, Si28 2.47, Ge11 2.48"}, "loewdin_charges_e": {"Ge11": 0.19, "Ge12": -0.16, "mean of all atoms": 0.04}, "gap_eV": {"r²SCAN+rVV10": 1.22, "HSE06-D3(BJ)": 1.64}, "band_edges_from_the_vacuum_eV": {"r²SCAN+rVV10": {"highest_filled": -5.28, "lowest_empty": -4.06}, "HSE06-D3(BJ)": {"highest_filled": -5.48, "lowest_empty": -3.83}}, "dipole_e_Å": 0.16}, {"state": "the arriving gas", "is": "a molecule of SiH₃Cl", "lengths_Å": {"Si159–Cl160": 2.05}, "stiff_vibrations_per_cm": [2246, 2255, 2256], "bonded_neighbours_Å": {"Si159": "H162 1.48, H161 1.48, H163 1.48, Cl160 2.05", "Cl160": "Si159 2.05"}, "loewdin_charges_e": {"Si159": 0.8, "Cl160": -0.26, "mean of all atoms": 0.06}, "homo_lumo_gap_eV": {"r²SCAN+rVV10": 7.31, "HSE06-D3(BJ)": 7.88}}, {"state": "the path's start", "is": "a minimum", "energy_eV": -0.42, "lengths_Å": {"Si159–Ge12": 3.85, "Cl160–Ge11": 2.78, "Si159–Cl160": 2.09}, "stiff_vibrations_per_cm": [2250, 2274, 2288], "bonded_neighbours_Å": {"Ge11": "Si23 2.38, Si27 2.38, Ge12 2.51", "Ge12": "Si24 2.46, Si28 2.46, Ge11 2.51", "Si159": "H161 1.47, H163 1.47, H162 1.48, Cl160 2.09", "Cl160": "Si159 2.09"}, "loewdin_charges_e": {"Ge11": 0.18, "Ge12": -0.21, "Si159": 0.78, "Cl160": -0.17, "mean of all atoms": 0.04}, "gap_eV": {"r²SCAN+rVV10": 1.58, "HSE06-D3(BJ)": 2.0}, "dipole_e_Å": 0.58}, {"state": "the saddle", "is": "a saddle", "energy_eV": -0.05, "lengths_Å": {"Si159–Ge12": 2.83, "Cl160–Ge11": 2.43, "Si159–Cl160": 2.29}, "angles_deg": {"Cl160–Si159–Ge12": 82, "Si159–Cl160–Ge11": 103}, "imaginary_wavenumber_per_cm": 156, "stiff_vibrations_per_cm": [2141, 2199, 2235], "bonded_neighbours_Å": {"Ge11": "Si23 2.38, Si27 2.38, Cl160 2.43, Ge12 2.46", "Ge12": "Si28 2.42, Si24 2.42, Si159 2.83, Ge11 2.46", "Si159": "H163 1.48, H161 1.48, H162 1.49, Cl160 2.29, Ge12 2.83", "Cl160": "Si159 2.29, Ge11 2.43"}, "loewdin_charges_e": {"Ge11": 0.19, "Ge12": -0.18, "Si159": 0.64, "Cl160": -0.14, "mean of all atoms": 0.04}, "gap_eV": {"r²SCAN+rVV10": 1.82, "HSE06-D3(BJ)": 2.25}, "dipole_e_Å": 0.2}, {"state": "the path's end", "is": "a minimum", "energy_eV": -1.72, "lengths_Å": {"Si159–Ge12": 2.38, "Cl160–Ge11": 2.19, "Si159–Cl160": 4.23}, "stiff_vibrations_per_cm": [2206, 2217, 2234], "bonded_neighbours_Å": {"Ge11": "Cl160 2.19, Si27 2.39, Si23 2.39, Ge12 2.51", "Ge12": "Si159 2.38, Si24 2.39, Si28 2.39, Ge11 2.51", "Si159": "H162 1.48, H161 1.48, H163 1.48, Ge12 2.38", "Cl160": "Ge11 2.19"}, "loewdin_charges_e": {"Ge11": 0.28, "Ge12": -0.09, "Si159": 0.44, "Cl160": -0.28, "mean of all atoms": 0.04}, "gap_eV": {"r²SCAN+rVV10": 1.98, "HSE06-D3(BJ)": 2.44}, "dipole_e_Å": 0.03}]}, "structures": {"about": "Positions in Å of the reacting groups and the atoms that hold them, with the vacuum along +z. The slab is periodic in its plane, so two bonded atoms may be printed a cell apart. The minima and saddles are r²SCAN+rVV10's.", "the path's start": "Ge11 8.68 7.69 14.71; Ge12 11.10 7.69 15.40; Si23 7.78 5.70 13.73; Si24 11.42 5.83 13.81; Si27 7.78 9.67 13.73; Si28 11.42 9.55 13.81; Si159 8.81 7.71 18.49; Cl160 7.25 7.70 17.10; H161 9.58 8.94 18.28; H162 8.12 7.71 19.80; H163 9.59 6.48 18.28", "the saddle": "Ge11 8.57 7.69 14.75; Ge12 10.98 7.69 15.23; Si23 7.77 5.68 13.75; Si24 11.44 5.79 13.80; Si27 7.77 9.69 13.75; Si28 11.44 9.59 13.80; Si159 10.34 7.69 17.99; Cl160 8.20 7.68 17.15; H161 11.09 8.97 18.01; H162 9.63 7.69 19.30; H163 11.11 6.43 18.01", "the path's end": "Ge11 8.41 7.69 14.96; Ge12 10.91 7.69 15.06; Si23 7.79 5.71 13.75; Si24 11.43 5.74 13.76; Si27 7.79 9.66 13.75; Si28 11.43 9.63 13.76; Si159 11.76 7.68 17.28; Cl160 7.55 7.69 16.98; H161 12.58 8.91 17.49; H162 10.65 7.66 18.25; H163 12.62 6.49 17.47"}, "run_times": ["relaxations with the learned potential PET-MAD and D3(BJ) (158 atoms): 49 s on 8 vCPUs (AMD EPYC).", "search for the step's paths with the learned potential PET-MAD and D3(BJ) (163 atoms): 2,200 s on 16 vCPUs (Intel Xeon).", "r²SCAN+rVV10 relaxation in our DFT code, with the learned potential PET-MAD choosing the steps, 4 runs (158 to 163 atoms): 65 to 326 s each on 16 vCPUs (AMD EPYC, Intel Xeon).", "r²SCAN+rVV10 single point in our DFT code, with a search for lower electronic states, 7 runs (158 to 163 atoms): 97 to 147 s each on 16 vCPUs (AMD EPYC).", "r²SCAN+rVV10 relaxation of a molecule in our DFT code, with the learned potential PET-MAD choosing the steps (5 atoms): 15 s on 8 vCPUs (AMD EPYC).", "r²SCAN+rVV10 single point of a molecule in our DFT code, with a search for lower electronic states (5 atoms): 17 s on 8 vCPUs (AMD EPYC).", "r²SCAN+rVV10 search for saddles and their ends in our DFT code, with the learned potential PET-MAD choosing the steps (163 atoms): 1,372 s on 16 vCPUs (AMD EPYC).", "rev-vdW-DF2 single point of a molecule in our DFT code, with a search for lower electronic states (5 atoms): 19 s on 8 vCPUs (AMD EPYC).", "RPBE single point of a molecule in our DFT code, with a search for lower electronic states (5 atoms): 10 s on 8 vCPUs (AMD EPYC).", "HSE06-D3(BJ) single point of a molecule in our DFT code, with a search for lower electronic states (5 atoms): 18 s on 8 vCPUs (AMD EPYC).", "ωB97M-V single point of a molecule in our DFT code, with a search for lower electronic states (5 atoms): 72 s on 8 vCPUs (AMD EPYC).", "rev-vdW-DF2 single point in our DFT code, with a search for lower electronic states (158 atoms): 64 s on 16 vCPUs (AMD EPYC).", "RPBE single point in our DFT code, with a search for lower electronic states (158 atoms): 59 s on 16 vCPUs (AMD EPYC).", "HSE06-D3(BJ) single point in our DFT code, with a search for lower electronic states (158 atoms): 24 s on one H200.", "ωB97M-V single point in our DFT code, with a search for lower electronic states (158 atoms): 78 s on one H200.", "rev-vdW-DF2 single points on 3 structures in our DFT code, with a search for lower electronic states (163 atoms): 292 s on 16 vCPUs (AMD EPYC).", "RPBE single points on 3 structures in our DFT code, with a search for lower electronic states (163 atoms): 235 s on 16 vCPUs (AMD EPYC).", "HSE06-D3(BJ) single points on 3 structures in our DFT code, with a search for lower electronic states (163 atoms): 62 s on one H200.", "ωB97M-V single points on 3 structures in our DFT code, with a search for lower electronic states (163 atoms): 224 s on one H100.", "r²SCAN+rVV10 force constants by finite differences in our DFT code, 4 runs (158 to 163 atoms): 391 to 1,265 s each on 16 vCPUs (AMD EPYC).", "r²SCAN+rVV10 force constants by finite differences in our DFT code (5 atoms): 81 s on 8 vCPUs (AMD EPYC)."]}